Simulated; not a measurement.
{"formula": "NaIO3", "space_group": "Pnma", "property": "refractive index and optical absorption", "method": {"name": "r²SCAN by independent particles, moved to HSE06's gap, without excitons, local fields, phonons or spin–orbit coupling", "program": "dft", "known_error": "In our tests on 54 crystals with direct gaps over 1.2 eV, it missed the refractive index measured below the gap by 3% on average, while Abbe numbers were about a quarter too high, and absorption near the edge was often only half the measured."}, "notes": ["Local fields, which are strong in a molecule or a molecular ion, would lower the index most along its bonds, and can halve the birefringence. If p, d or f levels of I form a band edge, spin–orbit coupling mixes them, which can brighten a weak or forbidden transition, though not one that parity forbids.", "Coordinates of k are in the reciprocal axes of the conventional cell.", "The remaining notes are on the crystal's structure and ground state.", "The gap in r²SCAN is typically 20 to 30% too narrow, by our tests."], "caution": "Some of these results are doubtful; see the notes after them.", "structure": {"cell": {"a": 6.4, "b": 8.066, "c": 5.726}, "sites": [["Na", "4a", 0, 0, 0], ["I", "4c", 0.0108, 0.25, 0.4887], ["O", "4c", 0.0938, 0.25, 0.7904], ["O", "8d", 0.1654, 0.0823, 0.3643]], "relaxed_in": "r²SCAN", "starting_structure": "a measured one from the Crystallography Open Database"}, "values": {"refractive_index_at_long_wavelengths": 1.87, "electronic_permittivity": 3.49, "refractive_index_at_589_nm": 1.91, "refractive_index_at_589_nm_by_polarisation": {"along a": 1.77, "along b": 1.98, "along c": 1.98}, "birefringence_at_long_wavelengths": 0.194, "birefringence_at_589_nm": 0.213, "abbe_number": 29, "onset_of_direct_absorption_at_1_per_μm_eV": 5.36, "onset_above_band_gap_eV": 0.25, "onset_of_direct_absorption_at_10_per_μm_eV": 5.44, "direct_absorption_at_589_nm_per_μm": 0, "efficiency_of_an_ideal_solar_cell_0.5_μm_thick_by_direct_absorption_percent": 0.0}, "measured": ["Measured: refractive index 1.74 (orthorhombic, at 589 nm, greatest principal value).", "Measured: refractive index 1.63 (orthorhombic, at 589 nm, middle principal value).", "Measured: refractive index 1.58 (orthorhombic, at 589 nm, least principal value)."], "ground_state": {"method": "r²SCAN", "program": "dft", "energy_above_hull_meV_per_atom": 0, "magnetic_order": "none"}, "notes_on_the_results": {"notes": ["Every transition is moved up by 0.93 eV, which makes the least direct gap 5.36 eV, as in HSE06. The band gap in HSE06 is 5.11 eV, and without phonons nothing is absorbed between the two.", "The transition across r²SCAN's least direct gap, at a point near k = (0, 0.43, 0.19), is weak: its Kane energy 2|p|²/m is 0.35 eV, as a mean over polarisations (0.10 along a, 0.49 along b and 0.47 along c). That is summed over the 2 transitions within about 0.03 eV of the lowest. The first transition at that point whose mean Kane energy is 1 eV or more lies 0.39 eV higher. But absorption is strong just above that gap, so the transition across the least direct gap doesn't describe the edge.", "The polarisations' onsets lie close together: their spread, from where one reaches 1 per μm to where all do, is 0.03 eV.", "Up to 12 eV, the mean ε₂, smoothed, has peaks of 5.8 at 6.2 eV and 2.6 at 11.2 eV.", "Spin–orbit coupling, which is left out, narrows the least direct gap by 0.05 eV, and may move the onsets by as much.", "The onsets share the error of HSE06's gap. In our tests on crystals other than halides to which it gave 4 to 6 eV, HSE06 missed 14 measured band gaps by 0.4 eV on average, nearly always too narrow, and 28 edges of absorption by as much, either way."]}, "run_times": {"this_property": ["HSE06 single point with band energies (20 atoms, 24 k-points, bands at 5 k-points): 30 s on 16 vCPUs (AMD EPYC).", "r²SCAN single point with independent-particle optics, 2 runs (20 atoms, 72 k-points): 15 s (1 k-point for the optics, 36 empty bands) and 6.4 min (63 empty bands) on 4 vCPUs (AMD EPYC).", "Together these used 35 vCPU-minutes."]}}